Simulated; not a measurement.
{"formula": "Ba2BiTaS6", "space_group": "C2/m", "property": "dielectric response", "method": {"name": "r²SCAN perturbation theory for the field, and r²SCAN+rVV10 finite displacements for the vibrations, at 0 K", "program": "dft", "known_error": "In our tests of r²SCAN on salts of Pb or Bi, without spin–orbit coupling, the electronic permittivity was typically 26% too low where it was over 10 (6 crystals)."}, "notes": ["The indices and the reflectance, at normal incidence, hold well below the gap and above the vibrations, and the polarisability is by Clausius and Mossotti's relation. A single permittivity is a mean over directions, and the single index and the reflectance follow from the mean electronic permittivity. The principal indices are listed lowest first, and the birefringence is their spread.", "Tensors have x along a and y in the plane of a and b, and a Born tensor is that of the atom at its site's listed position, with a row for each direction of the field. An element's sites are numbered in the structure's order.", "The listed frequencies are harmonic, at Γ and transverse, with each degenerate set given once, and a negative one is imaginary. Stability away from Γ wasn't calculated.", "The remaining notes are on the crystal's structure and ground state.", "Without spin–orbit coupling, the gap in r²SCAN+rVV10 of a compound of Pb, Bi or Po can be far wider than the real one, as it is in PbTe and Bi₂Te₃.", "With spin–orbit coupling a gap in r²SCAN+rVV10 is usually too narrow, so it needn't be nearer the real one than the gap without."], "caution": "Some of these results are doubtful; see the notes after them.", "values": {"static_permittivity": null, "electronic_permittivity": 10.5, "ionic_permittivity": null, "refractive_index": 3.24, "principal_refractive_indices": [3.206, 3.218, 3.3], "birefringence": 0.093, "reflectance_below_the_gap": 0.279, "electronic_polarisability_Å3_per_formula_unit": 47.0, "static_permittivity_tensor": null, "electronic_permittivity_tensor": [[10.5, 0, 0.3], [0, 10.4, 0], [0.3, 0, 10.7]], "born_charges_e": [{"site": "Ba", "mean": 2.69, "tensor": [[2.61, 0, -0.01], [0, 2.71, 0], [-0.17, 0, 2.75]]}, {"site": "Bi", "mean": 7.31, "tensor": [[7.21, 0, -1.09], [0, 6.74, 0], [1.32, 0, 7.97]]}, {"site": "Ta", "mean": 10.69, "tensor": [[10.85, 0, 1.81], [0, 10.78, 0], [-1.28, 0, 10.42]]}, {"site": "S1", "mean": -4.01, "tensor": [[-5.21, 0, -2.87], [0, -1.93, 0], [-2.63, 0, -4.88]]}, {"site": "S2", "mean": -3.84, "tensor": [[-3.22, 1.77, 1.26], [1.94, -4.77, -2.21], [1.39, -1.94, -3.53]]}], "infrared_active_frequencies_cm-1": [-63, -57, -48, 46, 88, 115, 120, 127, 143, 143, 149, 181, 236, 250, 277], "permittivity_that_each_adds": null, "other_optical_frequencies_cm-1": [36, 69, 75, 84, 86, 146, 189, 210, 227, 296, 305, 415], "highest_polar_longitudinal_frequency_cm-1": 363}, "structure": {"cell": {"a": 12.243, "b": 7.054, "c": 7.321, "beta": 125.02}, "sites": [["Ba", "4i", 0.2472, 0, 0.7376], ["Bi", "2a", 0, 0, 0], ["Ta", "2d", 0, 0.5, 0.5], ["S", "4i", 0.2672, 0, 0.1805], ["S", "8j", 0.0498, 0.2592, 0.3184]], "relaxed_in": "r²SCAN+rVV10", "starting_structure": "a calculated one from the Open Quantum Materials Database"}, "ground_state": {"method": "r²SCAN+rVV10", "program": "dft", "energy_above_hull_meV_per_atom": 82, "magnetic_order": "none"}, "notes_on_the_results": {"notes": ["The least direct gap is only 1.32 eV in r²SCAN+rVV10, whose gaps are usually too narrow, and spin–orbit coupling is left out, so the electronic permittivity and the figures that follow from it may be far off.", "The static permittivity is too unsure to count as a result. A vibration at Γ is imaginary, at 63i cm⁻¹, so in r²SCAN+rVV10 the crystal would distort, unless zero-point motion or heat holds it. The ions' response holds only at a minimum. Moving the atoms along the vibration at 63i cm⁻¹ would lower the space group to C2. From the electrons and the real vibrations alone, the static permittivity would be 29.3 along b, and from 35.4 to 45.2 in the plane of a and c, with a mean of 36.6. That leaves out a polar vibration that came out imaginary or at zero, so a real crystal's value may be far higher for a field along that vibration's dipole.", "The lowest optical vibration's kinetic energy is 68% S, 21% Bi and 11% Ta, and the highest one's 100% S.", "By site, the lowest vibration's kinetic energy is 53% S1, 21% Bi, 15% S2 and 11% Ta.", "The structure's symmetry forbids piezoelectricity."]}, "run_times": {"this_property": ["r²SCAN+rVV10 finite-difference Γ-point phonons with their ground state (10 atoms, 108 k-points): 1.7 min on 16 vCPUs (Intel Xeon).", "r²SCAN DFPT permittivity and Born charges with their ground state (10 atoms, 108 k-points, 7×7×7 k-mesh for the density and further k-points of its own for the field's response): 3.8 min on 16 vCPUs (Intel Xeon).", "Together these used 89 vCPU-minutes."]}}